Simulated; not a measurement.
{"formula": "AcAg2BS4", "space_group": "I222", "property": "relaxed structure and formation energy", "method": {"name": "r²SCAN", "program": "dft", "known_error": "On compounds other than oxides and halides in our tests, it missed measured formation enthalpies by 0.06 eV per atom and volumes by 1.6% on average."}, "notes": ["The values with spin–orbit coupling rest on a further run, with no atom moved. All the others leave it out.", "The hull is built from a list of measured and predicted phases of these elements, in the same method. Most of those were relaxed by a learned potential and then loosely by DFT, which in a few left the potential's cell as it was.", "In our tests the cohesive energies of 22 transition metals missed by 0.4 eV per atom on average, and a compound carries its elements' errors in proportion.", "Our list of phases has no other structure of this formula, so none was compared.", "Actinium has no stable isotope, so this crystal is radioactive.", "r²SCAN puts Cu's and Ag's filled d levels too high, so such a compound's gap is typically 0.6 to 1.1 eV too narrow, and can close."], "values": {"formation_energy_eV_per_atom": -1.024, "energy_above_hull_meV_per_atom": 22, "cohesive_energy_eV_per_atom": 4.43, "band_gap_eV": 1.01, "gap_is_direct": true, "least_direct_gap_eV": 1.01, "density_g_per_cm3": 5.99, "volume_Å3_per_atom": 20.16, "magnetic_order": "none", "formation_energy_with_spin_orbit_eV_per_atom": -1.021, "band_gap_with_spin_orbit_eV": 1.02, "least_direct_gap_with_spin_orbit_eV": 1.02, "dimensions_of_bonding": 3, "is_polar": false, "nearest_neighbours_Å": {"B–S": 1.94, "Ag–S": 2.54, "Ac–S": 3.1}, "neighbours": {"Ag": "4 S (2 at 2.54 and 2 at 2.58 Å) [AgS₄, with angles of 95, 140 and 148°]", "Ac": "8 S (4 at 3.10 and 4 at 3.22 Å) [AcS₈ triangular dodecahedron]", "B": "4 S at 1.94 Å", "S": "1 B at 1.94 Å, 2 Ag at 2.54 and 2.58 Å and 2 Ac at 3.10 and 3.22 Å"}, "shortest_distances_of_other_pairs_Å": {"Ag–Ag": 3.54, "Ag–Ac": 3.74}, "lowest_mixture_of_other_formulas": [{"formula": "AcBS3", "space_group": "Pna2_1", "share_of_atoms": 0.625, "formation_energy_eV_per_atom": -1.6, "structure_is_by_analogy": true}, {"formula": "Ag2S", "space_group": "Cmcm", "share_of_atoms": 0.375, "formation_energy_eV_per_atom": -0.125, "structure_is_from": "the Materials Project"}], "energy_above_that_mixture_meV_per_atom": 22}, "structure": {"cell": {"a": 6.583, "b": 6.592, "c": 7.433}, "sites": [["Ag", "4i", 0, 0, 0.2382], ["Ac", "2b", 0.5, 0, 0], ["B", "2d", 0, 0.5, 0], ["S", "8k", 0.1742, 0.3272, 0.1436]], "relaxed_in": "r²SCAN", "before_relaxation": {"source": "a calculated one from the Alexandria database", "space_group": "I222", "cell": {"a": 6.607, "b": 6.632, "c": 7.445}, "sites": [["Ag", "4i", 0, 0, 0.2263], ["Ac", "2b", 0.5, 0, 0], ["B", "2d", 0, 0.5, 0], ["S", "8k", 0.1739, 0.3288, 0.1442]]}}, "notes_on_the_results": {"notes": ["DFT reaches this structure both by itself and after a learned potential has taken the relaxation's first steps. No distortion of lower symmetry was looked for, except any that an order of spins or orbitals brings, so the crystal may be unstable against one.", "Through its 4 S, Ag shares edges with 4 Ac, and corners with 4 Ag (Ag–S–Ag 131°) and 4 B. Through its 8 S, Ac shares edges with 8 Ag and 2 B, and corners with 8 Ac and 4 B. Through its 4 S, B shares edges with 2 Ac, and corners with 8 Ag and 4 Ac.", "The formation energy is relative to fcc Ag, fcc Ac, α-rhombohedral B and orthorhombic S₈.", "No moments survive from a start with parallel spins.", "The band gap is direct, at the zone-boundary point k = (0, 0, 1). Here k is in the reciprocal axes of the conventional cell."]}, "run_times": {"relaxation_and_ground_state": ["The learned potential PET-MAD, first guess at the structure, which DFT may not use (8 atoms): 14 s on 4 vCPUs (AMD EPYC).", "r²SCAN single point, 4 runs (8 atoms): from 7 s (45 k-points) to 39 s (4×4×4 k-mesh, spin-polarised) on 4 vCPUs (Intel Xeon), summing to 1.7 min.", "r²SCAN relaxation, 4 runs (8 atoms): from 30 s (4×4×4 k-mesh, 4 steps) to 2.2 min (5×5×5 k-mesh, 9 steps) on 4 vCPUs (Intel Xeon), summing to 5.2 min.", "r²SCAN relaxation (8 atoms, 256 k-points, 4 steps): 23 s on 16 vCPUs (AMD EPYC).", "r²SCAN single point with band energies, 2 runs (8 atoms, 4×4×4 k-mesh): 11 s (bands at 20 k-points) and 25 s (bands at 92 k-points) on 4 vCPUs (Intel Xeon).", "r²SCAN+SOC single point with band energies (8 atoms, 45 k-points, bands at 7 k-points): 41 s on 4 vCPUs (Intel Xeon).", "Together these used 40 vCPU-minutes."]}}